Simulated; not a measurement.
{"what": "the F 1s, Si 2p and O 1s XPS lines at a defect", "defect": "one of the stack's own Si–Si bonds", "passivant": "2 F", "place": "1.6 Å into the Si from interface 1, Si(001) under SiO₂", "stack": "SiO₂ on Si(001) (model 3)", "series": ["XPS lines: the passivants of one bond (at Si89–Si104, one of the stack's own Si–Si bonds) in a stack of SiO₂ on Si(001) (model 3), by the passivant"], "model": "The clean cell has 208 atoms and is 10.9 × 10.9 Å in the plane. It repeats 18 Å of Si and 12 Å of amorphous SiO₂, with no vacuum. In the plane the Si has r²SCAN's lattice constant (a = 5.444 Å). The film is one small, fully bonded network of about 2.2 g/cm³, which stands in for the glass. The channel's atoms with one, two and three bonds to O number 2, 5 and 2 at interface 1, and 2, 5 and 0 at interface 2. The cell is one of 48 networks that were annealed by switching bonds under a model of springs, with six H atoms on chosen sorts of site. The learned potential PET-MAD relaxed the lowest, and r²SCAN chose among eight for a low energy, a clean gap, a small field in the channel and a usual density. The cell was aged until 47 anneals and pushes with PET-MAD proposed nothing that r²SCAN put 0.01 eV lower. r²SCAN then relaxed its atoms and its period. A real interface has many local structures, and this is only one. The disorder of so small a cell leaves a built-in field of about 0.5 V/nm in the film, in HSE06, which shifts its levels with depth.", "method": "XPS binding energies by ΔSCF in VASP 6.6.1, with plane waves to 420 eV and PAW potentials, in the screened hybrid HSE06, the meta-GGA r²SCAN and the GGA PBEsol, each self-consistent. A binding energy is the total energy with one core electron taken from one atom, less the ground state's, with the atoms held. The valence electrons relax about the hole. The hole is spherical and has no spin, and the other core electrons are frozen, so there are no multiplets, spin–orbit splittings, satellites or widths. The structures were relaxed beforehand in our DFT code's HSE06. The runs have the one k-point (¼, ¼, ¼). The electron leaves the cell, and the hole's periodic images are removed by this study's own solution of Komsa and Pasquarello's model, with the layers' calculated optical permittivities. That leaves a lone hole at its nearest interface, with the thick layer on each side going on for ever, and with any layer of under 8.5 Å between them as it is. No layer has free carriers. The defect has the lowest form that a search found near its site, from starts that were built by rule or proposed by learned potentials. It's named as it was built, and its bonds show what it became. Only a few of the added and near atoms have a hole. Most near ones were picked for a bond to an added atom or for the largest change of their potential in our DFT code, so they aren't typical. Each charge has the spin that a search for lower electronic states found in our DFT code, and keeps it with the hole. Of the charges that stayed at the defect, those given are up to three that HSE06 has lowest as the Fermi level crosses the gap of Si, with the one at its top, and the neutral one of a bare O vacancy. None under −4 was tried, and those over +4 only for some impurities and added protons. The defect's own images are removed by that model too, with static permittivities, and its cell is lined up with the clean stack at the far atoms. The PAW files are F, H, O and Si_GW. VASP's warning from BRMIX comes once, as a charged cell's run starts from neutral atoms' densities, and is harmless there. Where mixing didn't settle, a run went on by direct minimisation, and any error from FEXCP is that first try's.", "known_errors": "Against measurements, this study's HSE06 values (r²SCAN's at metals) were off on average by 0.32 eV (28.4%) in 55 shifts of atoms at interfaces or defects (with the right sign in 50 of the 51 of 0.3 eV or more), 0.33 eV (12.1%) in 16 shifts between layers (with the right sign in 16 of the 16 of 0.3 eV or more) and 0.42 eV (42% of a typical shift of 1 eV) in 38 lines counted from another element's or from a metal's Fermi level. Our marks are 25% with nine right signs in ten for each of the first two groups, and 0.5 eV for the third. By those, the first misses. Without GeO₂'s values, whose miss led us to change Ge's PAW file, the first group was 0.29 eV (26.6%) off, and the first misses. 49 more measured values have no calculated one. A measured peak's assignment to a bonding is itself often inferred, and some were measured on another shell, as Ga's and Ge's 3d. Of the shifts in the first two groups, Si's 36 were 0.20 eV (10.8%) off; O's 12 were 0.50 eV (32.1%) off. As a test of the frozen core, HSE06's shifts between gas molecules were set against all-electron ΔSCF in PySCF: F 1s was, on average over 9 shifts, 0.05 eV (3%) off, mostly too large; Si 2p was, on average over 5 shifts, 0.26 eV (12%) too large; O 1s was, on average over 15 shifts, 0.02 eV (1%) off. In r²SCAN, a cell of twice the area moved six shifts in three clean stacks by up to 0.04 eV (4% of a shift of 1 eV), and a 4 × 4 mesh of k-points by up to 0.01. A shift between two layers includes this model's interface dipole. Its error can only be judged from the band offsets, which have the functional's own error too. In our DFT code's HSE06 its barrier for holes from Si into amorphous SiO₂, as a mean over its interfaces, is 0.69 eV (15%) under the median of 4 laboratories' measurements. Over this study's defects the size checks average 0.02, 0.03 and 0.07 eV at charges 0, ±1 and ±2 (about 9, 3 and 6% of the initial-state changes), though far-reaching forms have none. At ±3 and ±4, where few have one, the correction for the defect's images averages 0.4 eV (25%). No higher charge has one, so those are the least sure. ", "notes": ["With the defect in charge 0, Si104 lies 1.5 Å from its own site in the clean stack."], "conventions": "A shift is positive where the binding energy is higher, and counts from a layer's mean line in the clean stack: Si 2p from that of the Si and O 1s from that of the amorphous SiO₂. A mean line is that of the layer's regular inner atoms, with their mean initial state and the mean screening of up to three of them. A shift's initial-state part is that of the core's Kohn–Sham level in the ground state, and its final-state part is the rest, which comes from how the hole is screened. Each binding energy is calculated as a difference from the same line in a gas, and put on an absolute scale by the measured F 1s at 694.23 eV in HF (as given in Huang, J. Chem. Theory Comput., 20, 7990, 2024), Si 2p at 107.3 eV in SiH₄ (as given in Ozaki, arXiv:1607.05544, 2016) and O 1s at 539.9 eV in H₂O (as given in Huang, J. Chem. Theory Comput., 20, 7990, 2024). A shift uses no measured value. The valence edge of Si is its bulk's, at the layer's middle in the clean stack, in each functional's own bands, and a crystal's includes spin–orbit coupling. Its distance from this cell's last filled level is our DFT code's, with r²SCAN's for PBEsol. A measurement from the Fermi level is higher by that level's height over the edge. An IAO charge is an atom's charge in our DFT code's intrinsic atomic orbitals, in HSE06, without the hole. Atoms keep their numbers in the clean stack. A depth counts from the plane that divides two layers, which an interface's own atoms can lie on either side of. Both interfaces are Si(001) under SiO₂. Added atoms follow the last. A change is an atom's binding energy with the defect, less its own in the clean stack. Places in Å count from the defect's centre, with z across the layers.", "mean_lines_of_the_clean_stack": [{"line": "Si 2p", "layer": "Si", "inner_atoms": 72, "of_which_a_hole_counts_in_the_mean": 1, "shift_eV": "the zero", "Si 2p binding energy from the valence edge of Si, eV": {"HSE06": 99.15, "r²SCAN": 99.28, "PBEsol": 99.6}, "standard_deviation_of_their_initial_state_shifts_in_PBEsol_eV": 0.08, "slope_of_the_layer's_initial_state_shifts_along_z_in_PBEsol_eV_per_nm": -0.02, "part of the line that is screening by the other layers, in the continuum model, eV": 0.02}, {"line": "Si 2p", "layer": "amorphous SiO₂", "inner_atoms": 17, "of_which_a_hole_counts_in_the_mean": 3, "shift_eV": {"HSE06": 4.18, "r²SCAN": 4.29, "PBEsol": 3.9}, "Si 2p binding energy from the valence edge of Si, eV": {"HSE06": 103.33, "r²SCAN": 103.57, "PBEsol": 103.5}, "standard_deviation_of_their_initial_state_shifts_in_PBEsol_eV": 0.23, "slope_of_the_layer's_initial_state_shifts_along_z_in_PBEsol_eV_per_nm": 0.71, "part of the line that is screening by the other layers, in the continuum model, eV": -0.23}, {"line": "O 1s", "layer": "amorphous SiO₂", "inner_atoms": 27, "of_which_a_hole_counts_in_the_mean": 3, "shift_eV": "the zero", "O 1s binding energy from the valence edge of Si, eV": {"HSE06": 532.31, "r²SCAN": 532.62, "PBEsol": 532.79}, "standard_deviation_of_their_initial_state_shifts_in_PBEsol_eV": 0.16, "slope_of_the_layer's_initial_state_shifts_along_z_in_PBEsol_eV_per_nm": 0.71, "part of the line that is screening by the other layers, in the continuum model, eV": -0.23}], "the_same_atoms_in_the_clean_stack": [{"atom": "Si89", "place": "2.4 Å into the Si from interface 1", "bonds_angstrom": {"O107": 1.638, "Si83": 2.319, "Si104": 2.341, "Si86": 2.341}, "iao_charge": 0.47, "Si 2p shift, eV": {"HSE06": 0.52, "r²SCAN": 0.53, "PBEsol": 0.45}, "parts_of_PBEsol's_shift_eV": {"initial_state": 0.08, "final_state": 0.37}}, {"atom": "Si104", "place": "0.9 Å into the Si from interface 1", "bonds_angstrom": {"O196": 1.639, "O144": 1.647, "Si96": 2.307, "Si89": 2.341}, "iao_charge": 1.03, "Si 2p shift, eV": {"HSE06": 1.67, "r²SCAN": 1.7, "PBEsol": 1.49}, "parts_of_PBEsol's_shift_eV": {"initial_state": 0.8, "final_state": 0.69}}, {"atom": "O144", "place": "0.4 Å into the Si from interface 1", "bonds_angstrom": {"Si101": 1.644, "Si104": 1.647}, "bond_angles_degrees": [143], "iao_charge": -0.89, "O 1s shift, eV": {"HSE06": -1.31, "r²SCAN": -1.3, "PBEsol": -1.3}, "parts_of_PBEsol's_shift_eV": {"initial_state": 0.11, "final_state": -1.41}}], "with_the_defect": [{"charge": "0", "net_spin_moment_mu_B": 0, "Fermi levels at which our DFT code's HSE06 has it lowest of the charges that stayed at the defect, in eV over the valence edge of Si where that layer comes nearest, in a gap of 1.13 eV": [0.0, 1.13], "place": "0.6 Å into the Si from interface 1", "new_bonds_angstrom": {"Si89–F210": 1.62, "Si95–Si96": 2.4, "Si103–Si104": 2.28, "Si104–F209": 1.59}, "broken_bonds_angstrom": {"Si89–Si104": 3.88, "Si95–Si103": 3.56, "Si96–Si104": 3.63}, "atoms_with_a_hole": [{"atom": "F210", "which": "added", "place": "2.2 Å into the Si from interface 1", "bonds_angstrom": {"Si89": 1.62}, "iao_charge": -0.55, "F 1s binding energy from the valence edge of Si, eV": {"HSE06": 685.21, "r²SCAN": 685.57, "PBEsol": 685.63}}, {"atom": "Si89", "which": "bonded to the added F", "place": "2.6 Å into the Si from interface 1", "bonds_angstrom": {"O107": 1.606, "F210": 1.62, "Si83": 2.297, "Si86": 2.311}, "iao_charge": 1.1, "Si 2p shift, eV": {"HSE06": 1.75, "r²SCAN": 1.79, "PBEsol": 1.57}, "parts_of_PBEsol's_shift_eV": {"initial_state": 0.85, "final_state": 0.72}, "change_eV": {"HSE06": 1.23, "r²SCAN": 1.26, "PBEsol": 1.12}, "parts_of_PBEsol's_change_eV": {"initial_state": 0.77, "final_state": 0.35}}, {"atom": "Si104", "which": "bonded to the added F", "place": "0.4 Å into the amorphous SiO₂ from interface 1", "bonds_angstrom": {"F209": 1.593, "O144": 1.625, "O196": 1.632, "Si103": 2.279}, "iao_charge": 1.5, "Si 2p shift, eV": {"HSE06": 2.9, "r²SCAN": 2.97, "PBEsol": 2.63}, "parts_of_PBEsol's_shift_eV": {"initial_state": 1.29, "final_state": 1.34}, "change_eV": {"HSE06": 1.23, "r²SCAN": 1.26, "PBEsol": 1.14}, "parts_of_PBEsol's_change_eV": {"initial_state": 0.49, "final_state": 0.65}}, {"atom": "O144", "which": "1.6 Å from the defect's centre", "place": "0.3 Å into the Si from interface 1", "bonds_angstrom": {"Si104": 1.625, "Si101": 1.65}, "bond_angles_degrees": [149], "iao_charge": -0.88, "O 1s shift, eV": {"HSE06": -0.78, "r²SCAN": -0.77, "PBEsol": -0.81}, "parts_of_PBEsol's_shift_eV": {"initial_state": 0.31, "final_state": -1.12}, "change_eV": {"HSE06": 0.52, "r²SCAN": 0.53, "PBEsol": 0.48}, "parts_of_PBEsol's_change_eV": {"initial_state": 0.2, "final_state": 0.28}}], "near_atoms_angstrom": {"Si104": [-0.75, -0.34, 1.0], "O144": [-1.04, 1.11, 0.33], "O196": [0.78, -0.9, 1.0], "F210": [0.33, -0.33, -1.55], "Si89": [1.41, 0.79, -2.02], "O107": [2.06, 1.48, -0.72], "F209": [-0.99, -0.12, 2.56], "Si103": [-2.12, -2.11, 0.57], "Si101": [-2.12, 2.22, -0.23], "Si131": [1.38, -2.16, 1.87], "Si96": [-1.88, -2.45, -1.73], "Si97": [2.2, 2.89, 0.07], "Si86": [0.17, 2.33, -3.22], "O204": [1.71, -1.59, 3.35], "O173": [-0.03, 2.27, 3.47], "O174": [-3.67, 0.22, 2.19], "Si88": [0.14, -3.21, -2.84], "Si83": [2.97, -0.46, -3.14], "Si134": [1.61, -0.32, 4.36], "O179": [0.09, -0.01, 4.8], "Si122": [-0.78, 1.35, 4.6], "O169": [-2.34, 1.09, 4.34], "Si135": [-3.78, 0.68, 3.74]}, "PBEsol's initial-state changes of the near atoms' lines, with no hole, eV": {"Si104 2p": 0.49, "O144 1s": 0.2, "O196 1s": -0.15, "Si89 2p": 0.77, "O107 1s": 0.18, "Si103 2p": -0.44, "Si101 2p": 0.27, "Si131 2p": 0.04, "Si96 2p": 0.52, "Si97 2p": 0.21, "Si86 2p": -0.01, "O204 1s": 0.05, "O173 1s": -0.13, "O174 1s": -0.06, "Si88 2p": 0.18, "Si83 2p": -0.03, "Si134 2p": 0.01, "O179 1s": -0.2, "Si122 2p": -0.01, "O169 1s": -0.11, "Si135 2p": -0.05}}], "agreement_of_the_functionals_on_the_changes": {"margin": 0.1, "all methods": {"on_each_atom's_sign": {"agree": 3, "disagree": 0}, "on_each_pair's_order": {"agree": 2, "disagree": 0, "too_close_to_tell": 1}}, "r²SCAN against HSE06": {"on_each_atom's_sign": {"agree": 3, "disagree": 0}, "on_each_pair's_order": {"agree": 2, "disagree": 0, "too_close_to_tell": 1}, "mean_difference": 0.0233, "mean_absolute_difference_as_percent_of_the_mean_size": 2.3, "mean_absolute_difference_in_changes_between_atoms_as_percent_of_their_mean_size": 2.8}, "PBEsol against HSE06": {"on_each_atom's_sign": {"agree": 3, "disagree": 0}, "on_each_pair's_order": {"agree": 2, "disagree": 0, "too_close_to_tell": 1}, "mean_difference": -0.08, "mean_absolute_difference_as_percent_of_the_mean_size": 8.1, "mean_absolute_difference_in_changes_between_atoms_as_percent_of_their_mean_size": 9.9}}, "median minutes for one hole on 32 CPUs, with each functional starting from the last one's orbitals": {"PBEsol": 2.3, "r²SCAN": 3.2, "HSE06": 11.6}, "run_times": ["single points of the ground state in VASP, in PBEsol, then r²SCAN, then HSE06, 2 runs (208 to 210 atoms): 1,487 to 1,495 s each on 32 vCPUs (AMD EPYC).", "single points with a core hole in VASP, in PBEsol, then r²SCAN, then HSE06, 14 runs (208 to 210 atoms): 815 to 1,264 s each on 32 vCPUs (AMD EPYC, Intel Xeon)."]}